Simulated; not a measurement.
{"formula": "V2Rh3Pd3", "space_group": "Pmmm", "property": "plasma frequency and Fermi velocity", "method": {"name": "r²SCAN", "program": "The DFT code and BoltzTraP2 26.3.1", "known_error": "In our tests on 28 metals, its plasma frequencies missed the measured ones by 13% in the median and were mostly too high, most of all in the magnets Fe and FeSn, at 1.7 and 2.6 times the measured."}, "notes": ["BoltzTraP2 interpolated the bands from 5517 irreducible k-points. The sums over the Fermi surface are at 300 K, without spin–orbit coupling. The plasma frequency is Drude's, unscreened. All electrons are taken to have one mean free path λ, which isn't calculated. Correlations that make electrons heavier are left out.", "These are the figures of the magnetic order that is given, and can change much with that order.", "The remaining notes are on the crystal's structure and ground state.", "r²SCAN can give a metal moments that are too large, or that the real one lacks, and can choose the wrong order."], "structure": {"cell": {"a": 3.827, "b": 3.895, "c": 7.508}, "sites": [["V", "2q", 0, 0, 0.2446], ["Rh", "1b", 0.5, 0, 0], ["Rh", "1d", 0.5, 0, 0.5], ["Rh", "1e", 0, 0.5, 0], ["Pd", "1g", 0, 0.5, 0.5], ["Pd", "2t", 0.5, 0.5, 0.2484]], "relaxed_in": "r²SCAN", "starting_structure": "a calculated one from the Alexandria database"}, "values": {"plasma_frequency_eV": 4.3, "rms_fermi_velocity_1e5_m_per_s": 3.22, "resistivity_times_mean_free_path_1e-16_ohm_m2": 9.87, "lowest_plasma_frequency_eV": 4.06, "highest_plasma_frequency_eV": 4.53, "resistivity_times_mean_free_path_along_best_axis_1e-16_ohm_m2": 8.49, "resistivity_times_mean_free_path_along_worst_axis_1e-16_ohm_m2": 11.4, "spin_polarisation_of_current_percent": 25}, "ground_state": {"method": "r²SCAN", "program": "dft", "energy_above_hull_meV_per_atom": 76, "magnetic_order": "ferrimagnetic"}, "notes_on_the_results": {"notes": ["The plasma frequency is 4.53 eV along b, 4.29 along a and 4.06 along c, with a root mean square of 4.30.", "The resistivity times λ is 8.49 × 10⁻¹⁶ Ω m² along b, 10.2 along a and 11.4 along c, with a harmonic mean of 9.87.", "The mean plasma frequency is 3.40 eV for the majority spin and 2.64 eV for the minority spin, which add in squares. In these sums the two spins have 0.70 and 0.25 states per eV and atom, with root-mean-square velocities of 2.96 and 3.83 × 10⁵ m/s. With one relaxation time, the current's spin polarisation is 25%, in favour of the majority spin."]}, "run_times": {"this_property": ["r²SCAN single point with band energies, 23 runs (8 atoms, 800 k-points, spin-polarised): from 15 s (bands at 502 k-points) to 1.7 min (bands at 320 k-points) on 16 vCPUs, summing to 12 min.", "BoltzTraP2, band interpolation and Boltzmann transport, 4 runs (8 atoms, 18 bands): from 8 s (125 irreducible k-points) to 41 s (2,047 irreducible k-points) on 4 vCPUs (AMD EPYC), summing to 71 s.", "BoltzTraP2, band interpolation and Boltzmann transport (8 atoms, 18 bands, 5,517 irreducible k-points): 1.9 min on 32 vCPUs (AMD EPYC).", "Together these used 4.4 vCPU-hours."]}}